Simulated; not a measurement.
{"film": "amorphous In–Ga oxide (In:Ga = 2:1)", "defect": "one added H", "series": "Added H atoms in amorphous In–Ga oxide (In:Ga = 2:1), from site to site", "method": "Plane-wave PAW DFT in our DFT code, at the one k-point (¼, ¼, ¼) and at the film's own fixed lattice. r²SCAN found the structures, with the middle of a smooth cutoff at 330 eV in the searches and then at 540 eV. HSE06, DD-PBE0 and HISS are single points at those structures, at 510 eV. DD-PBE0 has 1/ε∞ = 0.259 of exact exchange, by the film's calculated ε∞, and HISS is a double range-separated hybrid. An even number of electrons was relaxed without spin, and then tested for a lower magnetic state in r²SCAN, but in the hybrids only at saddles with a narrow gap. \"HSE06, relaxed\" is no single point, but has each structure converged again in HSE06. At each charge DFT relaxed starting structures about the site, and for a full shell that stayed there a learned potential proposed more. The lowest form at the site was taken, which needn't be the lowest in the cell. Where hops were searched, it then settled, step by step, into any lower minimum that it reaches with its electrons kept, either over less than 0.2 eV or, if that minimum is no hop away, by a way no higher than its lowest hop. Values are for the settled form unless they say otherwise. H was searched throughout one sphere, of radius 3.5 Å about an O, so its forms lie at different places. At +1 it's a hydroxyl. At −1 it was searched as H⁻ on metal, and separately as a hydroxyl beside two electrons that metals trap within 4.2 Å of the H, and a level takes the lower of those in each method unless it says otherwise. That second search mostly began by drawing two metals together as the O between them made way. It had no learned potential, hops or settling, so how fast its form arises is unknown, and charge 0 wasn't started from it. A hop moves an O or H by over 1.5 Å to another site, or changes what an H is bonded to. It keeps any trapped electrons at every minimum and saddle on its way, and in r²SCAN has a barrier back of at least 0.15 eV. Its barrier is r²SCAN's highest saddle over the start, with no zero-point energy or correction for images. Where it has several, those within 0.1 eV of that one were tested too, and some lower ones, as where its prefactor is large. Its rate adds the waiting time over any of them that lengthens the wait by a quarter or more in some method. An untested one may still be the slowest. A rate is along that one way, and counts no time in any minimum but the start. A hop's end may fall further. A single hop may be undone, so these aren't the activation energies of diffusion. Climbing-image nudged elastic bands (NEBs) ran towards the likeliest neighbouring minima. A saddle was sought at each hump, and any that converged was relaxed down both sides, until saddles, or NEBs with no hump, joined the two ends, or a few rounds had run. The lowest hops found are given, with each sort of end in turn. Rates are from harmonic transition-state theory with quantum modes and no thermal expansion, times Skodje and Truhlar's tunnelling factor for a parabolic barrier. A prefactor is one saddle's rate divided by exp(−barrier/kT), so it includes the zero-point energy, which the barrier leaves out. Every method's rate has r²SCAN's prefactor, in which any other mode within 15 cm⁻¹ of zero counts as 15. The modes are the whole cell's, at the lower cutoff. Structures and charges are r²SCAN's. In, Ga and Zn count as bonded to O within 2.65, 2.35 and 2.5 Å, and to H within 2.45, 2.2 and 2.25. A bond to O is broken or made if it passes that by 0.15 Å on both sides. Coordinates are in Å from the O, the vacant site, the H or the middle of two H.", "film's_making": "The film is modelled by 8 cubic, periodic and stoichiometric cells of 180 atoms, with no surface and no hydrogen of their own. A learned potential cooled each from a melt, at 10 K/ps from 1,900 to 700 K, at no pressure. r²SCAN relaxed the cells to zero pressure, though a cube keeps a shear stress of about 1 GPa, and aged them: it put a vacancy (neutral, and +2) or a proton at each O, or a hydride beside each metal atom, relaxed, undid that and relaxed again, and kept any form that was over 0.04 eV lower with no O–O or metal–metal bond. A wider search can still find lower ones. A sputtered or ALD film isn't made so, and its structure may differ.", "known_errors": "At 34 sites r²SCAN's search was repeated with twice the effort and another seed. Of their 50 lowest barriers, 37 stayed within 0.05 eV. The rest moved by a median of 24%, and three several-fold, mostly as the defect began in another form. At the full cutoff and with opposite finite differences, 12 hops' r²SCAN prefactors moved by 0.08 of a decade (root mean square; 20%), but the harmonic approximation itself wasn't tested. Converged again in cells eight times as large, in r²SCAN at the lower cutoff, 61 barriers moved by 0.10 eV (root mean square; 12% of their mean), and most where the defect rearranges the film widely. Nine more had saddles whose filled level lay over r²SCAN's conduction edge or within 0.3 eV of it, and at least four of those ionised. Even with their electrons kept at the defect, the nine fell by 25% on average (17% in HSE06 at those structures), and two by over 75%. At the same structures, 31 r²SCAN barriers differed in VASP by 0.05 eV (root mean square; 6%). Against the RPA at the same structures, 36 barriers of defects with H were on average 12% lower in r²SCAN, and 7 to 8% in HSE06 and DD-PBE0, while HISS's scattered by 12%. For 24 of bare vacancies, the root mean square difference was 5% in HSE06 and DD-PBE0, 10% in r²SCAN and 14% in HISS. ", "lab_check": "We found no measurement of single hops in a film, or of H⁻'s, so only H⁺'s long-range diffusion was tested. For H⁺ in crystalline In₂O₃, HSE06's diffusivity at 450 °C was 6 times the measured one, within our bar of 30 times, but its activation energy was 44% (0.21 eV) too high, which misses our bar of 25%. In amorphous InGaZnO₄, HSE06's diffusivity (a geometric mean of eight cells) was off from four measured ones by a factor of 12 (from the logarithms' root mean square), within the bar of 30, being about 12 times too low at 100 °C and 19 times too high at 400. Its activation energy was 54% (0.44 eV) over the slope through those four, which misses the bar of 25%, and the other methods' were 46 to 68% over. The search was widened after the first comparison, in which HSE06 had a factor of 14 and 61%. The four are from one study, by way of a later paper's figure, of films rich in H whose ratio we took to be 1:1:1, and don't lie on one line: deuterium's slope up to 200 °C is 0.89 eV, and H's from 300 °C is 1.29. In crystalline ZnO, where we set no bar as measured slopes disagree, HSE06's diffusivity at 300 °C was about 85 times two measured ones, which traps may lower. Models of films' anneals and transistors' drift that were built on like calculations have missed their tests against measurements.", "cell": {"atoms": "In48 Ga24 O108", "side_Å": 13.2, "film's_density_g/cm³": 6.44}, "site": "cell 5, site 123, an O that was chosen at random, apart from its cell's others", "charges": [{"charge": "+1", "start": {"hydrogen_is": "a hydroxyl", "hydrogen": [{"nearest_O_Å": 1.003, "next_O_Å": 1.64, "between_those_O_Å": 2.57, "nearest_O's_metals": "Ga at 1.89 Å (4 O), In at 2.33 Å (6 O), In at 2.35 Å (6 O)", "Bader_charge_e": 0.62}]}, "search": "31 relaxations at neighbouring places, 72 NEBs and 91 saddles", "hops": [{"hop": "the proton moves to another O", "saddles_on_the_way": 1, "H_moves_Å": [2.12], "film's_change": {"furthest_move": "In by 0.35 Å"}, "saddle": {"its_unstable_mode_moves_most": "H", "hydrogen": [{"nearest_O_Å": 1.23, "next_O_Å": 1.24, "between_those_O_Å": 2.31, "nearest_O's_metals": "Ga at 1.86 Å (4 O), In at 2.20 Å (6 O), In at 2.29 Å (7 O)", "Bader_charge_e": 0.6}], "atoms_within_3.5_Å_of_the_moving_H_xyz": "H 0.00 0.00 0.00; O -0.22 1.21 0.00; O 0.82 -0.80 -0.47; Ga 1.55 1.02 -0.53; In -1.81 1.08 -1.51; O -0.75 -1.22 2.21; In -0.19 -2.12 -1.84; O -2.75 -0.60 -0.74; Ga 0.54 -0.12 2.90; In 1.87 -2.33 0.75; O 2.13 -0.76 2.16; O -0.83 -0.31 -3.01; O 0.11 1.67 2.70; In -2.54 -1.74 1.06; O 2.98 1.55 0.43; In -0.98 3.06 1.12; O 1.93 1.81 -2.16; O -2.65 2.25 0.10; O -1.58 -3.08 -0.39", "imaginary_wavenumber_cm⁻¹": 1193}, "end": {"hydrogen_is": "a hydroxyl", "hydrogen": [{"nearest_O_Å": 0.981, "next_O_Å": 2.13, "between_those_O_Å": 2.98, "nearest_O's_metals": "Ga at 2.01 Å (4 O), In at 2.23 Å (6 O), In at 2.28 Å (6 O)", "Bader_charge_e": 0.6}]}, "end_over_the_start_eV": {"r²SCAN": 0.36, "HSE06": 0.35, "DD-PBE0": 0.35, "HISS": 0.32, "HSE06, relaxed": 0.36}, "barrier_eV": {"r²SCAN": 0.76, "HSE06": 0.78, "DD-PBE0": 0.78, "HISS": 0.83, "HSE06, relaxed": 0.78}, "barrier's_range_across_methods": {"eV": 0.06, "percent_of_their_mean": 8}, "zero-point_change_eV": -0.09, "rates": {"100 °C": {"prefactor_THz": 85.0, "log10_of_the_rate_per_second": {"r²SCAN": 3.6, "HSE06": 3.4, "DD-PBE0": 3.4, "HISS": 2.8, "HSE06, relaxed": 3.4}, "range_in_decades": 0.9, "H's_rate_over_D's": 5.2}, "250 °C": {"prefactor_THz": 23.0, "log10_of_the_rate_per_second": {"r²SCAN": 6.0, "HSE06": 5.9, "DD-PBE0": 5.8, "HISS": 5.4, "HSE06, relaxed": 5.8}, "range_in_decades": 0.6, "H's_rate_over_D's": 2.9}, "400 °C": {"prefactor_THz": 12.0, "log10_of_the_rate_per_second": {"r²SCAN": 7.4, "HSE06": 7.3, "DD-PBE0": 7.2, "HISS": 6.9, "HSE06, relaxed": 7.2}, "range_in_decades": 0.5, "H's_rate_over_D's": 2.2}}}, {"hop": "the proton moves to another O", "saddles_on_the_way": 3, "at_the_highest": "H turns on its O", "H_moves_Å": [4.6], "film's_change": {"furthest_move": "O by 0.65 Å", "move_over_0.5_Å": "1 O", "bonds_broken": "1 In–O", "bonds_made": "2 In–O and 1 Ga–O"}, "saddle": {"its_unstable_mode_moves_most": "H", "hydrogen": [{"nearest_O_Å": 0.963, "next_O_Å": 2.08, "between_those_O_Å": 2.78, "nearest_O's_metals": "Ga at 2.00 Å (5 O), In at 2.10 Å (6 O)", "Bader_charge_e": 0.56}], "atoms_within_3.5_Å_of_the_moving_H_xyz": "H 0.00 0.00 0.00; O 0.18 0.69 -0.64; O -0.60 0.23 1.98; O -0.69 -1.96 -0.62; Ga 1.50 1.67 0.51; In -1.84 -1.06 0.91; In 0.18 -0.35 -2.46; O 2.15 0.27 1.64; O 0.32 3.01 0.91; O 2.78 1.33 -0.76; In 0.93 -0.88 2.98; Ga 0.80 -3.03 -0.82; O 2.29 -2.48 0.08; In -1.19 2.15 2.37; O -0.61 -2.44 2.31", "imaginary_wavenumber_cm⁻¹": 186}, "end": {"hydrogen_is": "a hydroxyl", "hydrogen": [{"nearest_O_Å": 0.995, "next_O_Å": 1.74, "between_those_O_Å": 2.74, "nearest_O's_metals": "Ga at 2.03 Å (5 O), In at 2.14 Å (6 O), In at 2.44 Å (7 O)", "Bader_charge_e": 0.62}]}, "end_over_the_start_eV": {"r²SCAN": 0.05, "HSE06": 0.08, "DD-PBE0": 0.08, "HISS": 0.1, "HSE06, relaxed": 0.08}, "barrier_eV": {"r²SCAN": 0.85, "HSE06": 0.84, "DD-PBE0": 0.84, "HISS": 0.85, "HSE06, relaxed": 0.84}, "barrier's_range_across_methods": {"eV": 0.01, "percent_of_their_mean": 1}, "zero-point_change_eV": 0.01, "other_saddles_that_slow_it": [{"over_r²SCAN's_highest_eV": {"r²SCAN": -0.03, "HSE06": 0.0, "DD-PBE0": 0.01, "HISS": 0.07}, "imaginary_wavenumber_cm⁻¹": 524, "zero-point_change_eV": -0.1, "prefactor_THz": {"100 °C": 56.0, "250 °C": 26.0, "400 °C": 17.0}}], "rates": {"100 °C": {"prefactor_THz": 1.8, "log10_of_the_rate_per_second": {"r²SCAN": 0.7, "HSE06": 0.9, "DD-PBE0": 0.9, "HISS": 0.7, "HSE06, relaxed": 0.9}, "range_in_decades": 0.2, "H's_rate_over_D's": 1.0}, "250 °C": {"prefactor_THz": 2.2, "log10_of_the_rate_per_second": {"r²SCAN": 4.1, "HSE06": 4.2, "DD-PBE0": 4.2, "HISS": 4.0, "HSE06, relaxed": 4.2}, "range_in_decades": 0.2, "H's_rate_over_D's": 1.0}, "400 °C": {"prefactor_THz": 2.5, "log10_of_the_rate_per_second": {"r²SCAN": 6.0, "HSE06": 6.0, "DD-PBE0": 6.0, "HISS": 5.9, "HSE06, relaxed": 6.0}, "range_in_decades": 0.2, "H's_rate_over_D's": 1.1}}, "notes": ["Its rates, and H's over D's (in r²SCAN), count the other saddle given too, while the barrier and the prefactor beside them are those of r²SCAN's highest alone. A height over it is from single points at both saddles, as the search left them, with spin tested only at a narrow gap. Relaxed HSE06 takes HSE06's."]}, {"hop": "the proton moves to another O", "saddles_on_the_way": 3, "at_the_highest": "H turns on its O", "H_moves_Å": [3.56], "film's_change": {"furthest_move": "O by 0.91 Å", "move_over_0.5_Å": "2 O", "bonds_broken": "2 In–O", "bonds_made": "2 In–O"}, "saddle": {"its_unstable_mode_moves_most": "H", "hydrogen": [{"nearest_O_Å": 0.974, "next_O_Å": 1.9, "between_those_O_Å": 2.64, "nearest_O's_metals": "In at 2.14 Å (6 O), In at 2.26 Å (7 O), In at 2.33 Å (6 O)", "Bader_charge_e": 0.57}], "atoms_within_3.5_Å_of_the_moving_H_xyz": "H 0.00 0.00 0.00; O 0.00 -0.05 -0.97; O 0.40 -1.31 1.31; O 1.01 1.50 1.17; In -1.16 -1.86 -0.07; In 1.74 1.16 -0.72; In -0.33 0.34 2.48; O -2.03 -0.57 1.44; O 2.42 -1.05 -0.86; O -2.48 -0.72 -1.18; Ga 2.02 -1.91 0.87; In -1.51 0.95 -2.32; O 0.32 2.37 -2.04; O -2.31 2.28 -0.86; In 1.09 -1.65 -2.79; O -0.08 -3.02 -1.63; In -3.28 0.91 0.54", "imaginary_wavenumber_cm⁻¹": 303}, "end": {"hydrogen_is": "a hydroxyl", "hydrogen": [{"nearest_O_Å": 0.967, "next_O_Å": 2.3, "between_those_O_Å": 2.73, "nearest_O's_metals": "In at 2.10 Å (5 O), In at 2.23 Å (6 O), In at 2.27 Å (7 O)", "Bader_charge_e": 0.55}]}, "end_over_the_start_eV": {"r²SCAN": 0.75, "HSE06": 0.82, "DD-PBE0": 0.82, "HISS": 0.84, "HSE06, relaxed": 0.81}, "barrier_eV": {"r²SCAN": 0.96, "HSE06": 0.99, "DD-PBE0": 0.99, "HISS": 0.99, "HSE06, relaxed": 1.01}, "barrier's_range_across_methods": {"eV": 0.05, "percent_of_their_mean": 5}, "zero-point_change_eV": -0.01, "rates": {"100 °C": {"prefactor_THz": 14.0, "log10_of_the_rate_per_second": {"r²SCAN": 0.2, "HSE06": -0.2, "DD-PBE0": -0.2, "HISS": -0.2, "HSE06, relaxed": -0.4}, "range_in_decades": 0.6, "H's_rate_over_D's": 1.1}, "250 °C": {"prefactor_THz": 17.0, "log10_of_the_rate_per_second": {"r²SCAN": 4.0, "HSE06": 3.7, "DD-PBE0": 3.7, "HISS": 3.7, "HSE06, relaxed": 3.5}, "range_in_decades": 0.5, "H's_rate_over_D's": 1.1}, "400 °C": {"prefactor_THz": 18.0, "log10_of_the_rate_per_second": {"r²SCAN": 6.1, "HSE06": 5.9, "DD-PBE0": 5.9, "HISS": 5.9, "HSE06, relaxed": 5.7}, "range_in_decades": 0.4, "H's_rate_over_D's": 1.1}}}], "notes": ["It also shifts to and from a neighbouring place, over less than 0.2 eV and with too low a barrier back to count as a hop."]}, {"charge": "−1", "start": {"hydrogen_is": "H on metal", "hydrogen": [{"nearest_O_Å": 2.651, "its_metals": "In at 1.96 Å (6 O), In at 2.00 Å (5 O)", "Bader_charge_e": -0.49}]}, "search": "22 relaxations at neighbouring places, 13 NEBs and 17 saddles", "ionising": "It can give electrons to the conduction band, as it becomes a hydroxyl. In r²SCAN the lowest such way found has its top 1.16 eV over the start. That is only an upper bound, and has no rate, since the band lies well over its true edge at this k-point.", "hops": [{"hop": "H moves among the metals", "saddles_on_the_way": 1, "H_moves_Å": [2.23], "film's_change": {"furthest_move": "O by 1.44 Å", "move_over_0.5_Å": "6 O and 1 In", "bonds_broken": "3 In–O and 2 Ga–O", "bonds_made": "2 In–O and 1 Ga–O"}, "saddle": {"its_unstable_mode_moves_most": "O", "hydrogen": [{"nearest_O_Å": 2.474, "its_metals": "In at 1.82 Å (4 O)", "Bader_charge_e": -0.46}], "moving_O's_metals": "Ga at 1.84 Å (5 O), In at 2.09 Å (4 O), In at 2.64 Å (7 O)", "atoms_within_3.5_Å_of_the_moving_O_xyz": "O 0.00 0.00 0.00; Ga 0.37 1.53 0.96; In -0.73 0.47 -1.90; In -2.25 -0.68 1.20; H -1.39 1.97 -1.12; In 2.64 -0.21 0.53; O -1.14 0.71 2.36; O 1.57 0.59 2.17; O 2.03 1.91 -0.13; O -1.62 -2.28 0.06; Ga 0.02 -2.81 -0.46; O 1.71 -2.38 0.20; O 0.40 -2.29 -2.23; O 1.01 1.26 -2.90; O -1.97 -1.05 -2.55; O -0.36 3.20 1.30", "imaginary_wavenumber_cm⁻¹": 127}, "end": {"hydrogen_is": "H on metal", "hydrogen": [{"nearest_O_Å": 2.602, "its_metals": "In at 1.87 Å (4 O)", "Bader_charge_e": -0.47}]}, "end_over_the_start_eV": {"r²SCAN": 0.12, "HSE06": 0.09, "DD-PBE0": 0.09, "HISS": 0.04, "HSE06, relaxed": 0.08}, "barrier_eV": {"r²SCAN": 0.57, "HSE06": 0.57, "DD-PBE0": 0.58, "HISS": 0.59, "HSE06, relaxed": 0.58}, "barrier's_range_across_methods": {"eV": 0.02, "percent_of_their_mean": 4}, "zero-point_change_eV": -0.03, "rates": {"100 °C": {"prefactor_THz": 19.0, "log10_of_the_rate_per_second": {"r²SCAN": 5.6, "HSE06": 5.5, "DD-PBE0": 5.5, "HISS": 5.3, "HSE06, relaxed": 5.4}, "range_in_decades": 0.3, "H's_rate_over_D's": 1.0}, "250 °C": {"prefactor_THz": 18.0, "log10_of_the_rate_per_second": {"r²SCAN": 7.8, "HSE06": 7.7, "DD-PBE0": 7.7, "HISS": 7.5, "HSE06, relaxed": 7.6}, "range_in_decades": 0.2, "H's_rate_over_D's": 1.0}, "400 °C": {"prefactor_THz": 17.0, "log10_of_the_rate_per_second": {"r²SCAN": 9.0, "HSE06": 9.0, "DD-PBE0": 8.9, "HISS": 8.8, "HSE06, relaxed": 8.9}, "range_in_decades": 0.2, "H's_rate_over_D's": 1.0}}}, {"hop": "H moves among the metals", "saddles_on_the_way": 1, "H_moves_Å": [2.0], "film's_change": {"furthest_move": "O by 1.53 Å", "move_over_0.5_Å": "7 O, 1 In and 1 Ga", "bonds_broken": "4 In–O and 6 Ga–O", "bonds_made": "2 In–O and 3 Ga–O"}, "saddle": {"its_unstable_mode_moves_most": "H", "hydrogen": [{"nearest_O_Å": 2.713, "its_metals": "In at 1.82 Å (5 O)", "Bader_charge_e": -0.46}], "atoms_within_3.5_Å_of_the_moving_H_xyz": "H 0.00 0.00 0.00; In 0.44 -1.57 0.80; In -1.71 2.07 0.15; O -2.62 0.30 0.63; O 1.63 -0.33 2.18; O -1.39 -2.47 -0.07; O 2.76 -0.84 -0.31; O -0.26 2.66 -1.24; O -1.84 0.38 -2.33; O -0.27 2.70 1.53; O -1.23 -1.65 2.44; In -2.81 -1.13 -1.07; In 0.79 1.43 2.80; O 1.20 -2.97 -0.60; Ga 3.12 0.55 0.79; In 2.06 -1.29 -2.19; O 0.76 0.24 -3.21; Ga -0.39 1.71 -2.85; Ga -2.27 -0.07 2.48; O 2.42 2.19 1.11", "imaginary_wavenumber_cm⁻¹": 81}, "end": {"hydrogen_is": "H on metal", "hydrogen": [{"nearest_O_Å": 2.48, "its_metals": "In at 2.02 Å (6 O), In at 2.07 Å (5 O)", "Bader_charge_e": -0.52}]}, "end_over_the_start_eV": {"r²SCAN": 0.68, "HSE06": 0.57, "DD-PBE0": 0.56, "HISS": 0.42, "HSE06, relaxed": 0.52}, "barrier_eV": {"r²SCAN": 0.92, "HSE06": 0.88, "DD-PBE0": 0.88, "HISS": 0.88, "HSE06, relaxed": 0.84}, "barrier's_range_across_methods": {"eV": 0.08, "percent_of_their_mean": 9}, "zero-point_change_eV": -0.03, "rates": {"100 °C": {"prefactor_THz": 340.0, "log10_of_the_rate_per_second": {"r²SCAN": 2.1, "HSE06": 2.6, "DD-PBE0": 2.6, "HISS": 2.6, "HSE06, relaxed": 3.2}, "range_in_decades": 1.0, "H's_rate_over_D's": 1.1}, "250 °C": {"prefactor_THz": 340.0, "log10_of_the_rate_per_second": {"r²SCAN": 5.7, "HSE06": 6.0, "DD-PBE0": 6.1, "HISS": 6.1, "HSE06, relaxed": 6.4}, "range_in_decades": 0.7, "H's_rate_over_D's": 1.0}, "400 °C": {"prefactor_THz": 350.0, "log10_of_the_rate_per_second": {"r²SCAN": 7.7, "HSE06": 7.9, "DD-PBE0": 8.0, "HISS": 8.0, "HSE06, relaxed": 8.3}, "range_in_decades": 0.6, "H's_rate_over_D's": 1.0}}}]}], "note_on_the_runs": "A run of rough relaxations has up to four, with the time of all and the steps of the longest.", "run_times": ["rough r²SCAN relaxations of a search, in our DFT code, 10 runs (181 atoms): 125 to 660 s each on 8 vCPUs (AMD EPYC).", "rough r²SCAN bands, with their saddles and descents, in our DFT code, 85 runs (181 atoms): 91 to 2,911 s each on 8 vCPUs (AMD EPYC, Intel Xeon).", "rough r²SCAN relaxations of a search, in our DFT code, 5 runs (181 atoms): 120 to 592 s each on 4 vCPUs (AMD EPYC).", "r²SCAN saddle search and single point, in our DFT code, 6 runs (181 atoms): 234 to 660 s each on 8 vCPUs (AMD EPYC, Intel Xeon).", "single points in HSE06, DD-PBE0, HISS, with the search for lower states, in our DFT code, 10 runs (181 atoms): 707 to 1,612 s each on 16 vCPUs (AMD EPYC, Intel Xeon).", "HSE06 saddle search and single point, in our DFT code, 5 runs (181 atoms): 718 to 2,992 s each on 16 vCPUs (AMD EPYC, Intel Xeon).", "r²SCAN relaxation and single point, in our DFT code, 5 runs (181 atoms): 180 to 436 s each on 8 vCPUs (AMD EPYC, Intel Xeon).", "HSE06 relaxation and single point, in our DFT code, 5 runs (181 atoms): 456 to 848 s each on 16 vCPUs (AMD EPYC, Intel Xeon).", "the whole cell's rough r²SCAN force constants, by finite differences, in our DFT code, 6 runs (181 atoms): 224 to 260 s each on one H100.", "the whole cell's rough r²SCAN force constants, by finite differences, in our DFT code, 3 runs (181 atoms): 19,326 to 23,225 s each on 4 vCPUs (AMD EPYC).", "single points in r²SCAN, HSE06, DD-PBE0, HISS, with the search for lower states, in our DFT code, 3 runs (181 atoms): 50 to 60 s each on one H100."]}